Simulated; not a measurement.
{"formula": "Cu3TaTeSe2S", "space_group": "Cm", "property": "effective masses", "method": {"name": "r²SCAN without spin–orbit coupling or phonons, as the bare bands' conductivity masses, averaged over each edge's carriers at 300 K", "program": "The DFT code and BoltzTraP2 26.3.1", "known_error": "In our tests against HSE06 with spin–orbit coupling, r²SCAN's mean masses were 8% off for the electrons of 12 semiconductors and 13% off for the holes of nine, which were mostly too light."}, "notes": ["A carrier's mass is the harmonic mean over directions.", "The distance to the next band is the least at one k-point, among the states within 0.1 eV of the edge.", "Spin–orbit coupling on its heavy atoms can change the masses markedly.", "Coordinates of k are in the reciprocal axes of the conventional cell.", "The remaining notes are on the crystal's structure and ground state.", "r²SCAN puts Cu's and Ag's filled d levels too high, so such a compound's gap is typically 0.6 to 1.1 eV too narrow, and can close."], "values": {"electron_mass_mₑ": 1.1, "electron_masses_by_direction_mₑ": {"at 17° from the normal to the ab plane": 0.93, "along b": 1.1, "at 17° from a": 1.4}, "electron_density_of_states_mass_mₑ": 2.3, "effective_density_of_conduction_states_at_300_K_per_cm3": 8.8e+19, "conduction_bottom_at": "zone-boundary point k = (0.5, 0.5, 0)", "distance_to_the_next_conduction_band_eV": 0.42, "hole_mass_mₑ": 0.72, "hole_masses_by_direction_mₑ": {"at 19° from [101]": 0.58, "along b": 0.77, "along [10−1]": 0.85}, "hole_density_of_states_mass_mₑ": 0.81, "effective_density_of_valence_states_at_300_K_per_cm3": 1.8e+19, "valence_top_at": "zone-boundary point k = (1, 0, −0.5)", "distance_to_the_next_valence_band_eV": 0.01}, "structure": {"cell": {"a": 8.033, "b": 8.074, "c": 5.712, "beta": 92.48}, "sites": [["Cu", "2a", 0, 0, 0], ["Cu", "4b", 0.2443, 0.2432, 0.4933], ["Ta", "2a", 0.992, 0, 0.4983], ["Te", "2a", 0.7204, 0, 0.2189], ["Se", "4b", 0.4995, 0.2533, 0.7441], ["S", "2a", 0.2235, 0, 0.2729]], "relaxed_in": "r²SCAN", "starting_structure": "a calculated one from the Materials Project"}, "ground_state": {"method": "r²SCAN", "program": "dft", "energy_above_hull_meV_per_atom": 0, "magnetic_order": "none"}, "run_times": {"this_property": ["r²SCAN single point with band energies (8 atoms, 48 k-points, bands at 89 k-points): 29 s on 4 vCPUs (AMD EPYC).", "r²SCAN single point with band energies, 4 runs (8 atoms, 48 k-points): from 18 s (bands at 257 k-points) to 22 s (bands at 320 k-points) on 16 vCPUs (AMD EPYC), summing to 84 s.", "BoltzTraP2, band interpolation and Boltzmann transport (8 atoms, 6 bands, 604 irreducible k-points): 10 s on 4 vCPUs (Intel Xeon).", "Together these used 25 vCPU-minutes."]}}